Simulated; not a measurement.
{"formula": "Ga7AlAs8", "space_group": "F-43m", "property": "a dopant's or impurity's charge states, levels and formation energy", "of": {"defect": "V on Ga's site", "site": ["Ga", "4a", 0, 0, 0]}, "series": ["Guests on Ga's site in Ga7AlAs8 (F-43m)", "V on Ga's site in different crystals"], "results": {"r²SCAN": {"method": {"name": "r²SCAN supercell at one k-point, searched from several starting structures in PBEsol, corrected for its size, and set against HSE06's band edges, with the energies of the states that are stable or nearly so from a larger supercell of 128 atoms at four k-points", "program": "VASP 6.6.1 for the supercells and the alignment of the band edges, and our DFT code for the host's permittivities, gap in HSE06 and competing phases, with our own scripts for the search, the relaxations and the size correction", "known_error": "As it's run here, against 45 measured levels of 3d metals on a site (19 in Si or Ge), this method was 0.21 eV off on average, or 17% of the gap (101% at worst), and mostly too high, where guessing mid-gap is 24% off. Any that it didn't find in the gap (8) count as at its edge. That missed our pass mark, since it often mistook the change from one guest to another. As it's run here, 30 levels of 3d metals were 0.19 eV from measured ones on average, or 22% of their mean depth, and mostly too high. Any that it didn't find in the gap (1) count as at its edge. The tests of the method as it's run here weren't blind: the calculation, and our rules for which values count, were refined after results on those cases had been seen, though nothing was fitted to them. With earlier builds and no larger supercell, a blind test passed our mark on 28 levels of Ti to Cu, nearly all in tetrahedral semiconductors, whose depths were 0.18 eV from measured ones on average (21% of the mean depth), though both in gaps of over 3.5 eV were 0.8 eV too high. Formation energies were checked only for 8 interstitial 3d metals in Si, and were 0.43 eV (16%) from measured ones on average, and mostly too low.", "formation_energies": "They are VASP's, all lowered by 0.03 eV, which is our DFT code's difference from it on single points at a charge of 0, each with its own elements. That is because VASP's PAW files here are lighter."}, "values": {"host_band_gap_in_HSE06_eV": 1.48, "stable_charges": [0, -1], "transition_levels": [{"charges": "0/-1", "above_valence_band_eV": 1.41, "below_conduction_band_eV": 0.08}], "formation_energy_with_fermi_level_at_valence_band_top_eV": {"0": 1.18, "-1": 2.59}, "formation_energy_with_fermi_level_in_mid_gap_eV": 1.18, "growth_for_these_energies": {"favours_the_defect": "most", "chemical_potentials_from_elements_at_0_K_eV": {"V": -0.57, "Ga": -0.15}, "in_equilibrium_with": ["solid GaAs from the Materials Project", "solid VAs from the Materials Project"]}, "unpaired_electrons": {"0": 2, "-1": 3}}, "bader_charges": {"method": "Bader's partition of r²SCAN's density in our DFT code, on VASP's structures and spins, in units of e. They are usually much smaller than formal charges.", "by_the_cell's_charge": {"0": {"guest": 1.23, "atom_that_it_replaces": 0.77, "nearest_neighbours": [{"element": "As", "count": 4, "mean_charge": -0.89, "in_the_perfect_crystal": -0.77}]}, "−1": {"guest": 1.11, "atom_that_it_replaces": 0.77, "nearest_neighbours": [{"element": "As", "count": 4, "mean_charge": -0.9, "in_the_perfect_crystal": -0.77}]}}}, "second_code": {"method": "Our DFT code repeated the stable states in r²SCAN as single points on VASP's structures and spins, with its own PAW files and its own energies of the elements. It then searched each for a lower electronic state, with the spin free and the atoms held. The structures, the band edges, any change in a larger supercell and any hydrogen-like estimate are taken from the first calculation, so those aren't checked.", "levels_above_valence_band": {"(0/−1)": {"VASP_eV": 1.41, "dft_eV": 1.41, "difference_as_percent_of_the_gap": 0.2}}, "formation_energy_from_the_elements_in_mid_gap": {"VASP_eV": 0.79, "dft_eV": 0.76, "difference_as_percent": -3.7}, "search_by_charge": {"0": "It found no state more than 0.05 eV lower.", "−1": "It found no state more than 0.05 eV lower."}}}, "HSE06": {"method": {"name": "HSE06 supercell at one k-point, with the atoms relaxed from where r²SCAN left them after a search in PBEsol, and corrected for its size, with r²SCAN's changes of energy in a larger supercell of 128 atoms at four k-points", "program": "Our DFT code, after the semilocal runs in VASP 6.6.1, with our own scripts for the search, the relaxations and the size correction", "known_error": "As it's run here, against 45 measured levels of 3d metals on a site (19 in Si or Ge), this method was 0.18 eV off on average, or 16% of the gap (101% at worst), where guessing mid-gap is 24% off. Any that it didn't find in the gap (7) count as at its edge. That missed our pass mark, since it often mistook the change from one guest to another. As it's run here, 30 levels of 3d metals were 0.18 eV from measured ones on average, or 21% of their mean depth. Any that it didn't find in the gap (5) count as at its edge. The tests of the method as it's run here weren't blind: the calculation, and our rules for which values count, were refined after results on those cases had been seen, though nothing was fitted to them."}, "values": {"host_band_gap_eV": 1.48, "stable_charges": [0, -1], "transition_levels": [{"charges": "0/-1", "above_valence_band_eV": 1.33, "below_conduction_band_eV": 0.15}]}, "second_code": {"method": "For a random sample, VASP repeated this study in HSE06 with its own PAW files, from the same structures of r²SCAN's, which it relaxed. It shares the host's gap, the step from the supercell's k-point to the valence-band top, the permittivity and r²SCAN's changes in a larger supercell. It tried only the spins that r²SCAN had, and made no search for a lower state.", "levels_above_valence_band": {"(0/−1)": {"dft_eV": 1.33, "VASP_eV": 1.34, "difference_as_percent_of_the_gap": 0.4}}, "formation_energy_from_the_elements_in_mid_gap": {"dft_eV": 0.29, "VASP_eV": 0.28, "difference_as_percent": -4.8}}}, "DD-RSH-CAM": {"method": {"name": "DD-RSH-CAM supercell at one k-point, with the atoms relaxed from where r²SCAN left them after a search in PBEsol, and corrected for its size, with r²SCAN's changes of energy in a larger supercell of 128 atoms at four k-points", "program": "Our DFT code, after the semilocal runs in VASP 6.6.1, with our own scripts for the search, the relaxations and the size correction", "known_error": "As it's run here, against 42 measured levels of 3d metals on a site (19 in Si or Ge), this method was 0.23 eV off on average, or 19% of the gap (89% at worst), where guessing mid-gap is 24% off. Any that it didn't find in the gap (7) count as at its edge. That missed our pass mark, since it often mistook the change from one guest to another. It gave no value for 3 more. As it's run here, 27 levels of 3d metals were 0.44 eV from measured ones on average, or 51% of their mean depth. We count that as a miss. Any that it didn't find in the gap (7) count as at its edge. It gave no value for 3 more, which may be the harder ones. The tests of the method as it's run here weren't blind: the calculation, and our rules for which values count, were refined after results on those cases had been seen, though nothing was fitted to them."}, "values": {"host_band_gap_eV": 1.71, "stable_charges": [0, -1], "transition_levels": [{"charges": "0/-1", "above_valence_band_eV": 1.25, "below_conduction_band_eV": 0.46}], "capture_of_a_carrier": {"check_of_the_relaxation_energy": {"method": "r²SCAN in VASP, on its own structures, corrected for each cell's size", "in_the_first_supercell_at_one_k_point_eV": 0.11, "in_128_atoms_with_four_k_points_eV": 0.16}, "charge_before": -1, "captures": "hole", "zero_phonon_line_eV": 1.25, "relaxation_energy_eV": 0.19, "mean_phonon_energy_meV": 23, "huang_rhys_factor": 8.4, "classical_barrier_to_nonradiative_capture_eV": 1.49, "emission_peak_if_radiative_eV": 1.06, "emission_width_at_300_K_eV": 0.24}}, "second_code": {"method": "For a random sample, VASP repeated this study in DD-RSH-CAM with its own PAW files, from the same structures of r²SCAN's, which it relaxed. It shares the host's gap, the step from the supercell's k-point to the valence-band top, the permittivity and r²SCAN's changes in a larger supercell. It tried only the spins that r²SCAN had, and made no search for a lower state."}}}, "formation_energy_from_the_elements_in_mid_gap": {"about": "The guest comes from its element at 0 K, and any atom that it replaces returns to its own, so no compound limits their chemical potentials. The Fermi level is in the middle of HSE06's gap, and each method has its own lowest charge there. The elements have r²SCAN's structures and magnetic orders in each method, but for weak moments and moves worth under 0.05 eV, and any change that r²SCAN found in a larger supercell is added in each. Unless it's noted otherwise, the r²SCAN and rev-vdW-DF2 values are VASP's, shifted by our DFT code's difference from it on single points in r²SCAN. The HSE06 value comes from the same code and supercells as its levels, with no dispersion forces. The rev-vdW-DF2 value comes from single points in VASP on r²SCAN's structures and spins, at each charge within 0.5 eV of the lowest in r²SCAN. HSE06's and rev-vdW-DF2's formation energies haven't been checked against measurements. HSE06's value rests on elemental V, and a hybrid is poorly suited to a metal with partly filled d bands.", "r²SCAN": {"program": "VASP, shifted towards our DFT code", "charge": 0, "energy_eV": 0.76}, "HSE06": {"program": "our DFT code", "charge": 0, "energy_eV": 0.29, "by_charge_with_fermi_level_at_valence_band_top_eV": {"0": 0.29, "−1": 1.62}}, "rev-vdW-DF2": {"program": "VASP, shifted towards our DFT code", "charge": 0, "energy_eV": 1.26}, "agreement": {"on_the_sign": "they agree", "spread_eV": 0.97, "spread_as_percent_of_the_mean_size": 126}}, "explaining_quantities": {"about": "These are for the first supercell, and the charges that came out stable, except those whose energy is only an estimate. Each functional relaxes from the last one's structure, and stops once it's predicted to gain under 8 meV more (16 in r²SCAN, after its first step), so distances may be a few hundredths of an Å off its own minimum, or still the last one's. One k-point can split bonds that should be equal, by as much as 6% for a soft centre in a narrow gap, and so a splitting of that size doesn't show a real distortion. A guest's move off its site may be false too. Orbitals are Kohn–Sham ones at the supercell's one k-point, which misses the band edges, and count from that functional's own valence-band top with no correction for the cell's charge, so they aren't transition levels. The nearest atoms needn't all be bonded.", "host_band_edges_on_r²SCAN's_structure_with_the_mean_potentials_aligned": {"r²SCAN": {"valence_band_top_eV": 0.0, "conduction_band_bottom_eV": 1.06}, "HSE06": {"valence_band_top_eV": -0.17}}, "host_static_permittivity_in_r²SCAN_principal_values": [13.1, 13.1, 13.1], "r²SCAN": {"moments_and_shares": "within VASP's atomic spheres", "nearest_atoms_of_the_replaced_atom_Å": {"As": [2.45, 2.46, 2.46, 2.46]}, "by_charge": {"0": {"nearest_atoms_Å": {"As": [2.46, 2.46, 2.46, 2.48]}, "guest_off_its_site_Å": 0.05, "largest_move_of_a_host_atom_Å": 0.03, "the_cell's_moment_μB": 2, "moment_on_the_guest_μB": 1.94, "highest_filled_orbital": {"eV": -0.23, "percent_on_the_guest": 28}, "lowest_empty_orbital": {"eV": 1.15, "percent_on_the_guest": 64}}, "-1": {"nearest_atoms_Å": {"As": [2.47, 2.47, 2.47, 2.48]}, "guest_off_its_site_Å": 0.09, "largest_move_of_a_host_atom_Å": 0.12, "the_cell's_moment_μB": 3, "moment_on_the_guest_μB": 2.33, "highest_filled_orbital": {"eV": 0.91, "percent_on_the_guest": 66}, "lowest_empty_orbital": {"eV": 1.63, "percent_on_the_guest": 1}}}}, "HSE06": {"moments_and_shares": "Hirshfeld's and Voronoi's, in our DFT code", "nearest_atoms_of_the_replaced_atom_Å": {"As": [2.45, 2.46, 2.46, 2.46]}, "by_charge": {"0": {"no_atom_moved_in_this_functional": true, "nearest_atoms_Å": {"As": [2.46, 2.46, 2.46, 2.48]}, "guest_off_its_site_Å": 0.05, "largest_move_of_a_host_atom_Å": 0.03, "the_cell's_moment_μB": 2, "moment_on_the_guest_μB": 2.04, "highest_filled_orbital": {"eV": -0.29, "percent_on_the_guest": 2}, "lowest_empty_orbital": {"eV": 1.68, "percent_on_the_guest": 45}}, "-1": {"nearest_atoms_Å": {"As": [2.49, 2.49, 2.49, 2.5]}, "guest_off_its_site_Å": 0.11, "largest_move_of_a_host_atom_Å": 0.16, "the_cell's_moment_μB": 3, "moment_on_the_guest_μB": 2.58, "highest_filled_orbital": {"eV": 0.53, "percent_on_the_guest": 50}, "lowest_empty_orbital": {"eV": 2.04, "percent_on_the_guest": 1}}}}, "DD-RSH-CAM": {"moments_and_shares": "Hirshfeld's and Voronoi's, in our DFT code", "nearest_atoms_of_the_replaced_atom_Å": {"As": [2.46, 2.46, 2.46, 2.46]}, "by_charge": {"0": {"nearest_atoms_Å": {"As": [2.47, 2.47, 2.47, 2.49]}, "guest_off_its_site_Å": 0.05, "largest_move_of_a_host_atom_Å": 0.03, "the_cell's_moment_μB": 2, "moment_on_the_guest_μB": 2.08, "highest_filled_orbital": {"eV": -0.28, "percent_on_the_guest": 2}, "lowest_empty_orbital": {"eV": 1.87, "percent_on_the_guest": 40}}, "-1": {"nearest_atoms_Å": {"As": [2.52, 2.52, 2.52, 2.52]}, "guest_off_its_site_Å": 0.13, "largest_move_of_a_host_atom_Å": 0.19, "the_cell's_moment_μB": 3, "moment_on_the_guest_μB": 2.67, "highest_filled_orbital": {"eV": 0.15, "percent_on_the_guest": 40}, "lowest_empty_orbital": {"eV": 2.16, "percent_on_the_guest": 1}}}}}, "structure": {"host": {"relaxed_in": "r²SCAN", "relaxed_by": "our DFT code", "cell": {"a": 11.34}, "sites": [["Ga", "4a", 0, 0, 0], ["Ga", "24g", 0.0002, 0.25, 0.25], ["Al", "4b", 0.5, 0.5, 0.5], ["As", "16e", 0.3751, 0.3751, 0.3751], ["As", "16e", 0.875, 0.875, 0.875]], "starting_structure": "an ordered model of a disordered alloy, made by putting other elements into a structure from the Materials Project or the Crystallography Open Database and relaxing it with the learned potential PET-OMat"}, "defect_in_r²SCAN": {"supercell_vectors_Å": [[0.0, 11.34, 0.0], [-11.34, 0.0, 0.0], [0.0, 0.0, 11.34]], "the_16_nearest_atoms_from_the_guest_by_charge_Å": {"0": [["As", -1.4, -1.4, -1.47], ["As", -1.4, 1.47, 1.4], ["As", 1.47, -1.4, 1.4], ["As", 1.43, 1.43, -1.43], ["Ga", -2.81, -2.81, -0.03], ["Ga", -2.81, 0.04, 2.82], ["Ga", 0.04, -2.81, 2.82], ["Ga", -2.81, 0.04, -2.87], ["Ga", 0.04, -2.81, -2.87], ["Ga", -2.82, 2.88, -0.04], ["Ga", 2.88, -2.81, -0.04], ["Ga", 0.04, 2.88, 2.82], ["Ga", 2.87, 0.04, 2.82], ["Ga", 0.04, 2.87, -2.86], ["Ga", 2.87, 0.04, -2.86], ["Ga", 2.87, 2.87, -0.03]], "-1": [["As", -1.47, -1.47, -1.34], ["As", -1.47, 1.33, 1.47], ["As", 1.33, -1.47, 1.47], ["As", 1.43, 1.43, -1.43], ["Ga", 2.8, -0.04, -2.8], ["Ga", -0.04, 2.8, -2.8], ["Ga", 2.8, 2.8, 0.04], ["Ga", -0.07, 2.77, 2.88], ["Ga", -2.88, -0.07, -2.77], ["Ga", -2.88, 2.77, 0.07], ["Ga", 2.77, -2.88, 0.07], ["Ga", -0.07, -2.88, -2.77], ["Ga", 2.77, -0.07, 2.88], ["Ga", -2.89, -2.89, 0.03], ["Ga", -2.89, -0.03, 2.89], ["Ga", -0.03, -2.89, 2.89]]}}}, "notes": {"on all the methods": ["Charges from +2 to −2 were calculated, in a supercell of 64 atoms whose images lie 11.3 Å apart. There, at one mean-value k-point, away from Γ, VASP relaxed 84 defect structures with PBEsol, and then, with r²SCAN, the best at each charge that the defect held. A relaxation stops, often at its first step in the second functional, once it is predicted to gain under 4 meV more in the first or 8 meV in the second (16 after its first step), and that gain is counted. One that runs out of steps may have up to 50 meV left. The size correction (after Kumagai and Oba) uses a static permittivity of 13.1. Of the structures in PBEsol, 12 began from random distortions on the reported site, at charges of +1, 0 and −1. Where PBEsol left other forms near the best there, the lowest few were relaxed in r²SCAN too. That stage found no clearly lower state that is counted. Each of two sites of Ga had its own search through the charges. The numbers here are for the site Ga1, on which the defect costs least in r²SCAN, to within 0.05 eV, at a charge of 0.", "The levels on the other site are only for information, and are from r²SCAN's energies in the first supercell, counted from HSE06's valence-band top. On Ga2 it costs 0.01 eV less in mid-gap, and has (0/−1) at 1.25 eV.", "Only the nearest neighbours are listed, so longer bonds may be left out.", "An element's sites are numbered in the order in which the structure lists them.", "Every value leaves out spin–orbit coupling, which in r²SCAN narrows the host's gap by 0.10 eV (10%).", "The host was relaxed with its symmetry kept. On a coarser k-mesh that both codes took, VASP's gap with the supercell's PAW files differs from our DFT code's in HSE06 by −0.015 eV (−1.0%), and in DD-RSH-CAM by −0.066 eV (−3.8%). The conduction-band bottom is set by our DFT code's gap, so depths below it from VASP's cells would change by as much against VASP's own.", "DD-RSH-CAM's share of exact exchange comes from the electronic permittivity in r²SCAN, and wasn't made self-consistent. Fitted to the screening in the random-phase approximation on r²SCAN's bands, its inverse range is 1.20 Å⁻¹.", "The search can still miss a lower structure. In 91 settled defects of a random sample, twelve further random starting structures at each charge that they held lowered the least energy at some Fermi level by over 0.1 eV in 11, in r²SCAN's first supercell. The median of those falls was 0.4 eV (17% of the gap), and the largest 1.9 eV. Counting unstable charges too, 27 of 424 states fell by over 0.1 eV. This record's values include no such further random structures.", "To scale any error here, 0.1 eV is 6.7% of this crystal's gap in HSE06. The tests and other runs of ours that the methods' notes cite mostly used earlier builds of the programs."], "on r²SCAN": ["Aligned by the mean electrostatic potential, HSE06's valence-band top lies 0.17 eV below r²SCAN's, and its conduction-band bottom 0.25 eV above r²SCAN's, whose gap is 1.06 eV with the supercell's settings. Unless it is said below, a deep level stays put while those edges move, so its depth changes by that edge's shift.", "With r²SCAN, VASP also relaxed the states that are stable or nearly so in a larger supercell, of 128 atoms whose images lie 16.0 Å apart, and corrected them likewise. That changed their energies by +0.02 eV at 0 and +0.17 eV at −1. In that cell they and the perfect crystal were last relaxed with four k-points in place of one, which by itself changed their energies by up to 0.08 eV. One more state was run in that cell, but at a charge of +1, a carrier that was held in the first cell didn't stay localised there by our test, which can be too strict, so its energy is less sure. The results include those changes, while the structures are the first cell's. Any other charge takes the change of the nearest one that was repeated. Counting from the valence-band top, the first cell alone gave (0/−1) at 1.26 eV. A still larger cell might move (0/−1) by up to as much again, either way.", "No positive state was found to be stable in the gap (though the crossing (+1/0) lies only 0.13 eV inside the valence band).", "At a charge of 0, with two unpaired electrons and 87% of the atoms' spin on one V, it has 4 As at 2.47 Å, where Ga had 4 As at 2.46 Å. At a charge of −1, with three unpaired electrons and 85% of the atoms' spin on one V, it has 4 As at 2.48 Å, where Ga had 4 As at 2.46 Å.", "These energies put the crystal 2 meV per atom above its competing phases of other formulas, which is within the functional's error, so it is taken as level with them, which narrows the chemical potentials' range or fixes them.", "Where V has a partly filled d or f shell, its levels are less sure, since r²SCAN misplaces such a shell.", "No formation energy is given at a charge of −2, where the spin that lay lowest in PBEsol had some of its charge in a band, so that the one that was kept may be an excited state.", "The level (0/−1) lies inside r²SCAN's own conduction band, and would leave the gap if it moved with that edge to HSE06's. The level (0/−1) lies so near the conduction-band bottom that the charge −1 may not be stable.", "The chemical potentials rest on energies at 0 K in r²SCAN, by our DFT code, of the elements, the host and any competing phases, each relaxed within its symmetry and searched for lower magnetic states in small cells. Those phases were picked from lists of known and predicted crystals by earlier calculations and learned potentials' estimates, so one may have been missed. Unmeasured cells that seem to be only the host with a little of the guest weren't counted.", "The formation energy depends only on the difference between the two chemical potentials, and other pairs may give the same."], "on HSE06": ["Our DFT code then relaxed the perfect cell and six of the defect's structures in HSE06, on the same lattice. The perfect cell's atoms hardly moved. The valence-band top and the gap of 1.48 eV are HSE06's by our DFT code for the crystal's own cell, whose atoms were relaxed likewise, but on a k-mesh and with its symmetry kept. That hardly changed the gap.", "At each structure's end our DFT code searched for a lower electronic state, with the net spin free. The atoms were held in that search, so it can miss a state that is lower only once they have moved. At a charge of +2 it found a state 0.10 eV lower, with a net moment of 0.0 μB, which isn't counted, since a carrier is in a band or a wide orbital there, which gains too much by exchange with itself in so small a cell. At a charge of +1 it found a state 0.06 eV lower, with a net moment of 3.0 μB, which isn't counted, since a carrier is in a band or a wide orbital there, which gains too much by exchange with itself in so small a cell. At a charge of −2 it found a state 1.05 eV lower, with a net moment of 2.0 μB, which isn't counted, since a carrier is in a band or a wide orbital there, which gains too much by exchange with itself in so small a cell.", "With r²SCAN, VASP also relaxed the states that are stable or nearly so in a larger supercell, of 128 atoms whose images lie 16.0 Å apart, and corrected them likewise. That changed their energies by +0.02 eV at 0 and +0.17 eV at −1. In that cell they and the perfect crystal were last relaxed with four k-points in place of one, which by itself changed their energies by up to 0.08 eV. One more state was run in that cell, but at a charge of +1, a carrier that was held in the first cell didn't stay localised there by our test, which can be too strict, so its energy is less sure. HSE06 wasn't run in that cell, and its energies at those charges are given the same changes. A still larger cell might move a level by up to as much again, either way. Any other charge takes the change of the nearest one that was repeated.", "As the Fermi level rises through the gap, the defect's charge goes from 0 to −1. (0/−1) lies 1.33 eV above the valence-band top and 0.15 eV below the conduction-band bottom. No positive state was found to be stable in the gap (though the crossing (+1/0) lies only 0.47 eV inside the valence band).", "Counting from the valence-band top, the study from r²SCAN's energies, in the same gap, has (0/−1) at 1.41 eV.", "At a charge of 0, with two unpaired electrons and 92% of the atoms' spin on one V, it has 4 As at 2.47 Å, where Ga had 4 As at 2.46 Å. At a charge of −1, with three unpaired electrons and 86% of the atoms' spin on one V, it has 4 As at 2.49 Å, where Ga had 4 As at 2.46 Å.", "The defect's own relaxation in HSE06 gained 0.01 eV at +2, 0.01 eV at +1, 0.00 eV at 0, 0.02 eV at −1 and 0.02 eV at −2.", "Where V has a partly filled d or f shell, its levels are less sure, since its starting structures and spins come from semilocal functionals, and a hybrid too can misplace such a shell."], "on DD-RSH-CAM": ["Our DFT code then relaxed the perfect cell and six of the defect's structures in DD-RSH-CAM, on the same lattice. The perfect cell's atoms moved by up to 0.01 Å, which gained 0.00 eV, and the defect's structures were given the same moves beforehand. The valence-band top and the gap of 1.71 eV are DD-RSH-CAM's by our DFT code for the crystal's own cell, whose atoms were relaxed likewise, but on a k-mesh and with its symmetry kept. That hardly changed the gap. DD-RSH-CAM's share of exact exchange falls from 100% at short range to 9% at long range, which is the inverse of the crystal's electronic permittivity, and is half way between at 0.4 Å.", "At each structure's end our DFT code searched for a lower electronic state, with the net spin free. The atoms were held in that search, so it can miss a state that is lower only once they have moved. At a charge of +2 it found a state 0.67 eV lower, with a net moment of 4.0 μB, which isn't counted, since a carrier is in a band or a wide orbital there, which gains too much by exchange with itself in so small a cell. At a charge of −2 it found a state 1.61 eV lower, with a net moment of 2.0 μB, which isn't counted, since a carrier is in a band or a wide orbital there, which gains too much by exchange with itself in so small a cell.", "With r²SCAN, VASP also relaxed the states that are stable or nearly so in a larger supercell, of 128 atoms whose images lie 16.0 Å apart, and corrected them likewise. That changed their energies by +0.02 eV at 0 and +0.17 eV at −1. In that cell they and the perfect crystal were last relaxed with four k-points in place of one, which by itself changed their energies by up to 0.08 eV. One more state was run in that cell, but at a charge of +1, a carrier that was held in the first cell didn't stay localised there by our test, which can be too strict, so its energy is less sure. DD-RSH-CAM wasn't run in that cell, and its energies at those charges are given the same changes. A still larger cell might move a level by up to as much again, either way. Any other charge takes the change of the nearest one that was repeated.", "As the Fermi level rises through the gap, the defect's charge goes from 0 to −1. (0/−1) lies 1.25 eV above the valence-band top and 0.46 eV below the conduction-band bottom. No positive state was found to be stable in the gap.", "Counting from the valence-band top, the study from r²SCAN's energies, in HSE06's gap of 1.5 eV, has (0/−1) at 1.41 eV. That puts (0/−1) 0.08 eV below HSE06's conduction-band bottom.", "At a charge of 0, with two unpaired electrons and 93% of the atoms' spin on one V, it has 4 As at 2.48 Å, where Ga had 4 As at 2.46 Å. At a charge of −1, with three unpaired electrons and 89% of the atoms' spin on one V, it has 4 As at 2.52 Å, where Ga had 4 As at 2.46 Å.", "In DD-RSH-CAM some of the charge is in a band at a charge of +1, so that state is left out.", "The defect's own relaxation in DD-RSH-CAM gained 0.01 eV at +2, 0.01 eV at 0, 0.04 eV at −1 and 0.04 eV at −2.", "At a charge of −1 the defect can capture a hole from the valence-band top, which frees 1.25 eV. The atoms then move, by 2.6 amu^½ Å in mass-weighted distance, and give 0.19 eV to phonons, so the emission peaks at 1.06 eV. Of that relaxation, 0.02 eV is the correction for the cell's size, mostly for the ions' polarisation beyond it. The motion and its forces are only those within the cell. By the forces that set off that motion, the phonons' mean energy is 23 meV, and so the Huang–Rhys factor is 8.4. That makes the band 0.15 eV wide at half its height in the cold, and 0.24 eV at 300 K. The two states' parabolas cross 1.5 eV up, which is the classical barrier to capture without light. Any error in DD-RSH-CAM's gap passes into these energies. Stiff modes rule the phonons' mean energy, so the Huang–Rhys factor is a lower bound. This isn't the light of a transition within V's own d or f shells, which wasn't calculated. This hybrid's light, as it's calculated here, wasn't checked against measurement.", "Where V has a partly filled d or f shell, its levels are less sure, since its starting structures and spins come from semilocal functionals, and a hybrid too can misplace such a shell."]}, "run_times": ["HSE06 single point, with a search for lower states, in our DFT code (64 atoms): 328 s on 8 vCPUs (AMD EPYC).", "HSE06 relaxation, with a search for lower states, in our DFT code, 7 runs (64 atoms): 191 to 3,007 s each on 8 vCPUs (AMD EPYC, Intel Xeon).", "HSE06 band edges of the host in our DFT code, 2 runs (16 atoms): 33 s each on 16 vCPUs (AMD EPYC).", "HSE06 relaxation of the host's own cell in our DFT code (16 atoms): 37 s on 16 vCPUs (Intel Xeon).", "DD-RSH-CAM single point, with a search for lower states, in our DFT code, 2 runs (64 atoms): 414 to 800 s each on 8 vCPUs (AMD EPYC, Intel Xeon).", "DD-RSH-CAM relaxation, with a search for lower states, in our DFT code, 7 runs (64 atoms): 244 to 6,455 s each on 8 vCPUs (AMD EPYC, Intel Xeon).", "DD-RSH-CAM band edges of the host in our DFT code, 2 runs (16 atoms): 34 to 36 s each on 16 vCPUs (AMD EPYC).", "DD-RSH-CAM relaxation of the host's own cell in our DFT code (16 atoms): 61 s on 8 vCPUs (AMD EPYC).", "HSE06 single point of a reference in our DFT code, 2 runs (1 to 4 atoms): 14 to 24 s each on 8 vCPUs (AMD EPYC).", "r²SCAN single point, with a search for lower states, in our DFT code, 3 runs (64 atoms): 52 to 133 s each on 8 vCPUs (AMD EPYC, Intel Xeon).", "r²SCAN single point of a reference in our DFT code, 2 runs (1 to 4 atoms): 3 to 4 s each on 8 vCPUs (AMD EPYC)."]}